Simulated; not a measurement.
{"formula": "PbSe2", "space_group": "I4/mcm", "property": "surface energy and work function", "of": {"face": "(1 0 1)", "termination": "half a plane of Pb, with Se at 0.59 Å beneath it as cut"}, "method": {"name": "r²SCAN+rVV10 on a slab", "program": "dft", "known_error": "In our r²SCAN tests, work functions were 0.2 eV too low on average and up to 0.7 (37 faces of 16 crystals), and five elements' mean surface energies within 21% of measurement; compounds' are untested."}, "notes": ["The surface stress is rough: in our test on one face of a metal, it went from 0.8 to 1.9 N/m with the mesh and the thickness.", "The cut leaves half of one plane on each side, and a face that ends in a whole plane can have very different values.", "The cut breaks 18.5 Pb–Se (3.18 Å) bonds per nm², for the two new faces together.", "The slab is bare and stoichiometric. A learned potential (PET-OMat) chose its cut and starting positions, from which r²SCAN+rVV10 relaxed it. A reconstruction may have been missed, and no other thickness was tried.", "The values leave out spin–orbit coupling."], "caution": "Some of these results are doubtful; see the notes after them.", "values": {"surface_energy_J_per_m2": 0.48, "work_function_eV": null, "tensile_surface_stress_averaged_over_directions_N_per_m": 0.2, "outer_atoms_move_out_from_slab_middle_A": {"Pb": -0.34}}, "structure": {"cell": {"a": 6.445, "c": 7.728}, "sites": [["Pb", "4a", 0, 0, 0.25], ["Se", "8h", 0.1303, 0.6303, 0]], "relaxed_in": "r²SCAN+rVV10", "starting_structure": "a calculated one from the Materials Project", "slab": {"atoms": 36, "thickness_A": 14.8, "surface_cell": {"a": 6.44, "b": 10.06, "gamma": 90.0}}}, "ground_state": {"method": "r²SCAN+rVV10", "program": "dft", "energy_above_hull_meV_per_atom": 31, "magnetic_order": "none"}, "notes_on_the_results": {"notes": ["The crystal has next to no gap, but the slab has one of 0.56 eV, and its Fermi level is taken at the middle of that. So its levels are unreliable, and aren't given as values.", "The remaining notes are on the crystal's structure and ground state.", "The ground state's bands, in r²SCAN+rVV10, touch or overlap only slightly, and that functional can close a real gap."]}, "run_times": {"this_property": ["The learned potential PET-OMat, first guess at the structure, which DFT may not use (6 atoms): 7 s on 4 vCPUs (Intel Xeon).", "The learned potential PET-OMat, screening and relaxations of candidate slabs, 3 runs (at most 128 atoms): from 60 s (1 face) to 3.0 min (13 faces) on 16 vCPUs, summing to 5.2 min.", "r²SCAN+rVV10 relaxation in a fixed cell, 4 runs (cell with vacuum): from 2.9 min (30 atoms, 28 k-points, 4 steps) to 27 min (30 atoms, 28 k-points, 17 steps) on 16 vCPUs, summing to 50 min.", "r²SCAN+rVV10 single point, 6 runs: from 34 s (12 atoms, 630 k-points) to 4.2 min (36 atoms, 54 k-points, cell with vacuum) on 16 vCPUs (AMD EPYC), summing to 13 min.", "r²SCAN+rVV10 single point (6 atoms, 1,320 k-points): 74 s on 4 vCPUs (AMD EPYC).", "r²SCAN+rVV10 single point with band energies, 3 runs (cell with vacuum): from 4.7 min (48 atoms, 42 k-points, bands at 14 k-points) to 5.7 min (36 atoms, 54 k-points, bands at 14 k-points) on 16 vCPUs, summing to 16 min.", "Together these used 22 vCPU-hours.", "These runs were for 4 cuts of its faces together."]}}